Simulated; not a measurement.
{"formula": "Ca2AgScTe4", "space_group": "P2/m", "property": "Seebeck coefficient against doping and temperature", "of": {"carriers": "electrons"}, "method": {"name": "Boltzmann equation at a constant relaxation time, on r²SCAN's bands with spin–orbit coupling and without rVV10", "program": "The DFT code and BoltzTraP2 26.3.1", "known_error": "In our tests on 18 doped crystals with gaps under 1 eV in r²SCAN, it missed 76 measured coefficients by 24 μV/K in the median, and nine in ten by under 100."}, "notes": ["BoltzTraP2 interpolated the bands from 412 k-points that symmetry leaves distinct, and misses further points near the edges by about 1 meV.", "Each mass is that of one parabolic band with as many electrons and the same conductivity or Seebeck coefficient. Those are of the electrons alone, and count the undoped crystal's own among them.", "While one sign of carrier conducts, the coefficient depends on how the relaxation time changes with energy, and not on its length. The second set of values has scattering in proportion to the density of states, which in doped crystals missed measurements by more, nearly always falling short, and sometimes had the wrong sign.", "The highest power factor is sought among the dopings of 10¹⁷ to 10²¹ per cm³ that give the coefficient the carriers' own sign, and leave the Fermi level within 0.5 eV of the gap.", "Doping only moves the Fermi level in the static crystal's bands, which is crude at 10²¹ per cm³. Phonon drag and polarons are left out, and whether the crystal can be so doped or so heated isn't calculated.", "The remaining notes are on the crystal's structure and ground state.", "r²SCAN+rVV10 puts Cu's and Ag's filled d levels too high, so such a compound's gap is typically 0.6 to 1.1 eV too narrow, and can close."], "caution": "Some of these results are doubtful; see the notes after them.", "values": {"net_doping_per_cm3": [1e+18, 1e+19, 1e+20, 1e+21], "seebeck_coefficient_microvolt_per_K": {"300 K": [-503, -308, -124, -23], "600 K": [-99, -326, -184, -49], "900 K": [-47, -131, -214, -73]}, "seebeck_coefficient_with_scattering_by_density_of_states_microvolt_per_K": {"300 K": [-454, -267, -105, 13], "600 K": [48, -256, -158, 5], "900 K": [17, -53, -172, -11]}, "seebeck_coefficient_by_axis_microvolt_per_K": {"best conducting": {"300 K": [-504, -310, -126, -26], "600 K": [-71, -323, -188, -53], "900 K": [-42, -126, -218, -76]}, "second": {"300 K": [-502, -307, -121, -10], "600 K": [-230, -344, -178, -24], "900 K": [-126, -193, -206, -44]}, "third": {"300 K": [-400, -242, -60, -192], "600 K": [396, 211, -238, -241], "900 K": [309, 287, -284, -253]}}, "conductivity_over_relaxation_time_1e18_per_ohm_m_s": {"300 K": [0.055, 0.55, 5.2, 33], "600 K": [0.25, 0.55, 4.8, 32], "900 K": [1.2, 1.3, 4.4, 30]}, "conductivity_over_relaxation_time_by_axis_1e18_per_ohm_m_s": {"best conducting": {"300 K": [0.094, 0.94, 9.0, 63], "600 K": [0.46, 0.96, 8.4, 61], "900 K": [2.1, 2.3, 7.9, 57]}, "second": {"300 K": [0.071, 0.7, 6.6, 34], "600 K": [0.25, 0.67, 5.9, 31], "900 K": [1.1, 1.3, 5.2, 29]}, "third": {"300 K": [0.0011, 0.01, 0.056, 1.5], "600 K": [0.04, 0.017, 0.052, 2.8], "900 K": [0.21, 0.17, 0.14, 4.0]}}, "undoped_seebeck_coefficient_microvolt_per_K": {"300 K": -8, "600 K": -22, "900 K": -37}, "undoped_seebeck_coefficient_with_scattering_by_density_of_states_microvolt_per_K": {"300 K": 291, "600 K": 110, "900 K": 25}, "undoped_seebeck_coefficient_by_axis_microvolt_per_K": {"best conducting": {"300 K": 53, "600 K": 7, "900 K": -31}, "second": {"300 K": -246, "600 K": -162, "900 K": -116}, "third": {"300 K": 553, "600 K": 385, "900 K": 310}}, "undoped_conductivity_over_relaxation_time_1e18_per_ohm_m_s": {"300 K": 0.004, "600 K": 0.24, "900 K": 1.2}, "undoped_conductivity_over_relaxation_time_by_axis_1e18_per_ohm_m_s": {"best conducting": {"300 K": 0.0075, "600 K": 0.45, "900 K": 2.1}, "second": {"300 K": 0.0038, "600 K": 0.23, "900 K": 1.1}, "third": {"300 K": 0.00081, "600 K": 0.047, "900 K": 0.22}}, "undoped_carriers_of_each_sign_per_cm3": {"300 K": 3.5e+16, "600 K": 2.4e+18, "900 K": 1.4e+19}, "fermi_level_above_the_conduction_band_bottom_eV": {"300 K": [-0.09, -0.03, 0.06, 0.34], "600 K": [-0.17, -0.11, 0.03, 0.32], "900 K": [-0.18, -0.16, -0.01, 0.3]}, "conductivity_mass_in_electron_masses": {"300 K": [0.51, 0.51, 0.54, 0.86], "600 K": [0.57, 0.57, 0.59, 0.89], "900 K": [0.64, 0.64, 0.66, 0.94]}, "seebeck_mass_in_electron_masses": {"300 K": [1.1, 1.1, 1.0, 0.78], "600 K": [0.95, 0.95, 0.9, 0.82], "900 K": [0.89, 0.88, 0.87, 0.84]}, "highest_power_factor_over_relaxation_time_1e10_W_per_m_K2_s": {"300 K": 8.4, "600 K": 16, "900 K": 23}, "doping_at_that_power_factor_per_cm3": {"300 K": 6e+19, "600 K": 1e+20, "900 K": 2e+20}, "seebeck_coefficient_at_that_power_factor_microvolt_per_K": {"300 K": -162, "600 K": -169, "900 K": -160}, "gap_of_these_bands_eV": 0.33}, "structure": {"cell": {"a": 7.472, "b": 4.34, "c": 7.593, "beta": 109.66}, "sites": [["Ag", "1a", 0, 0, 0], ["Ca", "1e", 0.5, 0.5, 0], ["Ca", "1g", 0.5, 0, 0.5], ["Sc", "1f", 0, 0.5, 0.5], ["Te", "2m", 0.2332, 0, 0.7359], ["Te", "2n", 0.2293, 0.5, 0.2503]], "relaxed_in": "r²SCAN+rVV10", "starting_structure": "a calculated one from the Alexandria database"}, "ground_state": {"method": "r²SCAN+rVV10", "program": "dft", "energy_above_hull_meV_per_atom": 85, "magnetic_order": "none"}, "notes_on_the_results": {"notes": ["The undoped crystal's own electrons and holes change the coefficient by 10 μV/K or more up to 10¹⁹ per cm³ at 600 K and up to 10²⁰ at 900 K, and the second set's often at heavier doping and lower temperature too. Those values hang on the gap, and on giving electrons and holes the same relaxation time. r²SCAN usually makes a gap too narrow. HSE06 gives these bands a gap of 0.77 eV.", "The bands have a gap of 0.33 eV, against a gap of 0.39 eV without spin–orbit coupling.", "Within 0.3 eV of their bottom, the conduction bands have minima at Γ (one valley).", "The undoped values hang on the gap, and the coefficient above all on the assumption that electrons and holes have the same relaxation time. At 300, 600 and 900 K the two sets disagree even in its sign, so the bands alone don't settle it. At 300 K they hold only for a perfect crystal, since a real one's defects can outnumber so few carriers.", "The values without an axis are for grains of all orientations side by side. In so low a symmetry the axes are the conductivity's principal ones, which are found anew at each doping and temperature. It can conduct under 5% as well along the third as it does at best, so the coefficient there is of little use, and a few carriers of the other sign can set it."]}, "run_times": {"this_property": ["r²SCAN single point, 2 runs (8 atoms): 13 s (48 k-points) and 27 s (168 k-points) on 4 vCPUs (Intel Xeon).", "r²SCAN single point with band energies (8 atoms, 96 k-points, bands at 145 k-points): 16 s on 16 vCPUs (Intel Xeon).", "r²SCAN single point with band energies, 2 runs (8 atoms, 96 k-points): 22 s (bands at 20 k-points) and 24 s (bands at 30 k-points) on 4 vCPUs (Intel Xeon).", "r²SCAN+SOC single point with band energies, 3 runs (8 atoms, 80 k-points): from 37 s (bands at 52 k-points) to 94 s (bands at 245 k-points) on 16 vCPUs (Intel Xeon), summing to 2.8 min.", "BoltzTraP2, band interpolation and Boltzmann transport (8 atoms, 7 bands, 412 irreducible k-points): 4 s on 4 vCPUs (AMD EPYC).", "BoltzTraP2, band interpolation and search for valleys (8 atoms, 7 bands, 412 irreducible k-points): 3 s on 4 vCPUs (AMD EPYC).", "Together these used 56 vCPU-minutes."]}}